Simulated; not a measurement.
{"formula": "Fe3Al2Si3", "space_group": "P-1", "property": "point defect", "of": {"defect": "Sb on Si's site", "site": ["Si", "2i", 0.4582, 0.587, 0.6521]}, "method": {"name": "DD-RSH-CAM supercell at one k-point, with the atoms held where r²SCAN left them after a search in PBEsol, and corrected for its size", "program": "VASP 6.6.1, with our DFT code for the band gap and the permittivities, and pydefect 0.10.1 for the correction", "known_error": "Seventeen donors' levels were 0.19 eV from measured ones on average, but the six deeper than 0.1 eV were 0.4 off and the worst 1.7."}, "notes": ["Those differ slightly, which adds to the error of any difference between the runs, and can by itself fail a check.", "Charges from +3 to −1 were calculated, in a supercell of 80 atoms whose images lie 9.9 Å apart. There, at one mean-value k-point, away from Γ, VASP relaxed 15 defect structures with PBEsol, and then, with r²SCAN, the best at each charge that the defect held. A relaxation stops, often at its first step in the second functional, once it is predicted to gain under 4 meV more in the first or 8 meV in the second, and that gain is counted. One that runs out of steps may have up to 50 meV left. The size correction (after Kumagai and Oba) uses a static permittivity of 37 to 49 by axis, from our DFT code's perturbation theory with r²SCAN. That functional gives this crystal a direct gap of only 0.43 eV, so the permittivity is a rough one, from a coarse k-mesh that avoids the points of high symmetry. Of three sites it is on the one that is lowest at a charge of +1, by 0.67 and 0.87 eV in PBEsol. Its other charges were started only there, and on another site its levels may differ.", "The remaining notes are on the crystal's structure and ground state.", "In an intermetallic compound, boride, carbide or silicide of a transition metal, the gap in r²SCAN can be too wide as well as too narrow."], "caution": "Some of these results are doubtful; see the notes after them.", "structure": {"cell": {"a": 4.561, "b": 6.27, "c": 7.392, "alpha": 101.84, "beta": 106.79, "gamma": 100.59}, "sites": [["Fe", "2i", 0.0392, 0.2913, 0.4143], ["Fe", "2i", 0.1345, 0.3181, 0.0569], ["Fe", "2i", 0.3645, 0.028, 0.2328], ["Al", "2i", 0.0505, 0.6443, 0.272], ["Al", "2i", 0.4135, 0.6749, 0.0511], ["Si", "2i", 0.1802, 0.9771, 0.8876], ["Si", "2i", 0.2752, 0.0411, 0.5322], ["Si", "2i", 0.4582, 0.587, 0.6521]], "relaxed_in": "r²SCAN", "starting_structure": "a measured one from the Crystallography Open Database"}, "values": {"host_band_gap_eV": 0.97, "stable_charges": null, "transition_levels": null}, "ground_state": {"method": "r²SCAN", "program": "our DFT code", "energy_above_hull_meV_per_atom": 0, "magnetic_order": "none"}, "notes_on_the_results": {"notes": ["VASP then ran DD-RSH-CAM on two of the defect's structures and on the perfect cell, with the atoms held. Those are the states that were stable in r²SCAN or might become so, and the hybrid hasn't tested any other charge. The valence-band top is the perfect cell's highest level, moved by r²SCAN's step from its k-point to the true top, and the gap of 1.0 eV is DD-RSH-CAM's by our DFT code. DD-RSH-CAM's share of exact exchange falls from 100% at short range to 4% at long range, which is the inverse of the crystal's electronic permittivity, and is half way between at 0.3 Å. Where a band edge is made of d levels whose shell isn't full, DD-RSH-CAM's gap can be far too wide: by 1 to 3 eV in the monoxides from MnO to NiO (Liu et al., 2020, J. Phys.: Condens. Matter 32, 015502). In our tests it is 0.7 eV too wide in TiO₂, whose shell is empty, and in LiCoO₂, whose cobalt has no moment, it is 6.5 eV where HSE06 gives 4.2.", "In a hybrid, at least one of this crystal's defects came out stable throughout the gap with its spin spread over many atoms. So the host's own atoms probably take moments in any cell that has spin, which then lies far too low beside those that were run without it. No charge or level here is settled.", "The defect seems to be neutral at every Fermi level, with no level found in the gap. No positive state was found to be stable in the gap. No negative state was found to be stable in the gap.", "Counting from the valence-band top, the study from r²SCAN's energies, in HSE06's gap of 1.0 eV, has (+1/0) at 0.42 eV. That puts (+1/0) 0.58 eV below HSE06's conduction-band bottom.", "At a charge of 0, with one unpaired electron, it has 5 Fe at 2.39 to 2.60 Å, 1 Si at 2.65 Å and 1 Al at 2.85 Å, where Si had 5 Fe at 2.28 to 2.50 Å, 1 Si at 2.46 Å and 1 Al at 2.77 Å.", "At a charge of 0, DD-RSH-CAM leaves a force of 1.5 eV/Å, net of any in the perfect cell, on an atom, so that state might gain up to some tenths of an eV by relaxing. At a charge of 0 a carrier has a wide orbital, which in so small a cell gains up to 0.09 eV too much by exchange with itself, so it may be bound that much less.", "In our runs such a defect very seldom keeps an odd electron at every Fermi level, so another stable charge and its level may well have been missed. Only the nearest neighbours are listed, so longer bonds may be left out."]}, "run_times": {"this_property": ["Our DFT code, r²SCAN DFPT permittivity and Born charges with their ground state (16 atoms, 240 k-points, 240-point k-mesh for the density and further k-points of its own for the field's response): 97 s on 16 vCPUs (AMD EPYC).", "Our DFT code, RPA@r²SCAN dielectric matrix at one q-point with its ground state (16 atoms, 4 k-points, 798 empty bands, 150 eV screening cutoff): 12 s on 16 vCPUs (AMD EPYC).", "Our DFT code, DD-RSH-CAM single point (16 atoms, 96 k-points): 6.1 min on 16 vCPUs (Intel Xeon).", "Our DFT code, DD-RSH-CAM's screened stand-in single point with band energies (16 atoms, 96 k-points, bands at 4 k-points): 6.9 min on 16 vCPUs (Intel Xeon).", "Our DFT code, r²SCAN single point (16 atoms, 60 k-points): 6 s on 4 vCPUs (AMD EPYC).", "Our DFT code, HSE06 single point with band energies (16 atoms, 96 k-points, bands at 4 k-points): 4.7 min on 16 vCPUs (Intel Xeon).", "Our DFT code, r²SCAN single point with band energies (16 atoms, 112 k-points, bands at 4 k-points): 5 s on 16 vCPUs (AMD EPYC).", "Our DFT code, r²SCAN DFPT permittivity and Born charges with their ground state (16 atoms, 45 k-points): 81 s on 16 vCPUs (AMD EPYC).", "Our DFT code, r²SCAN DFPT Γ-point phonons with their ground state (16 atoms, 45 k-points): 42 s on 16 vCPUs (Intel Xeon).", "pydefect, finite-size charge corrections, 15 runs: 1 to 3 s each on 4 vCPUs, summing to 28 s.", "Its runs, timed or not, include those on the perfect crystal, and the semilocal search for the defect's structures."]}}